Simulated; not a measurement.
{"formula": "GaN", "space_group": "Fm-3m", "property": "large polarons", "method": {"name": "r²SCAN, by Fröhlich's model and Feynman's solution of it, from the band masses, the Born charges and the vibrations at Γ", "program": "dft", "known_error": "In our tests on six simple semiconductors and halides, the electrons' coupling lay within 20% of the value that follows from measurements in five (listed by Devreese, arXiv:cond-mat/0004497) and was half of it in CuCl (whose measured phonon we took from memory), and holes, edges of d or f bands and compounds of Pb, Bi or Po weren't tested."}, "notes": ["Masses are in electron masses, at the polar phonons' energy from each band edge, and α is the Fröhlich coupling. The model leaves out short-range forces, which can trap a carrier whatever its α.", "Here k is in the reciprocal vectors of the cell that is given.", "The remaining notes are on the crystal's structure and ground state.", "A real form can lie above another if it is made at high pressure or temperature. DFT can also misrank two forms, as r²SCAN puts rutile above anatase, and hcp Co above bcc.", "The gap in r²SCAN is typically 20 to 30% too narrow, by our tests."], "caution": "Some of these results are doubtful; see the notes after them.", "structure": {"cell": {"a": 4.217}, "sites": [["Ga", "4a", 0, 0, 0], ["N", "4b", 0.5, 0.5, 0.5]], "relaxed_in": "r²SCAN", "starting_structure": "a calculated one from the Materials Project"}, "values": {"electron_frohlich_coupling": 0.757, "electron_polaron_binding_meV": 64, "electron_polaron_mass_m_e": 0.28, "hole_frohlich_coupling": 1.38, "hole_polaron_binding_meV": 118, "hole_polaron_mass_m_e": 0.91, "mean_longitudinal_polar_phonon_meV": 83}, "ground_state": {"method": "r²SCAN", "program": "dft", "energy_above_hull_meV_per_atom": 475, "magnetic_order": "none"}, "notes_on_the_results": {"notes": ["ε∞ is 7.30 and ε₀ is 52.5, and 1/ε∞ − 1/ε₀, as a mean over directions, is 0.118. The longitudinal polar modes that screen most lie at about 83 meV.", "Electrons, at X: the conductivity mass is 0.24, and α uses ⟨√m⟩² = 0.25. Summed over the polar modes, α is 0.76, and with a mean phonon of 83 meV the length √(ħ/2mω) is 13.4 Å. The polaron is bound by 63.7 meV, and its mass is 0.28.", "Holes, at a point near k = (0.35, 0.35, 0.02): the conductivity mass is 0.64, and α uses ⟨√m⟩² = 0.85. Summed over the polar modes, α is 1.38, and with a mean phonon of 83 meV the length √(ħ/2mω) is 7.4 Å. The polaron is bound by 118 meV, and its mass is 0.91. With the band's anisotropy, the coupling is taken to add to the polaron's mass as α = 1.85 would in a round band. By direction and band, the masses run from about 0.28 to 3.5 or more, so one mass stands for them only roughly.", "With so narrow a calculated gap, ε∞ and a light band's mass can be far off, and the polarons' values with them.", "The remaining notes are on the crystal's structure and ground state.", "The crystal lies 475 meV per atom above another structure of this formula, one from the Materials Project in space group P6_3mc."]}, "run_times": {"this_property": ["r²SCAN DFPT Γ-point phonons, permittivity and Born charges with their ground state (2 atoms, 8×8×8 k-mesh, further k-points of its own for the field's response): 7 s on 4 vCPUs (Intel Xeon 6975P-C).", "r²SCAN single point with band energies, 3 runs (2 atoms, 8×8×8 k-mesh): from 3 s (bands at 1 k-point) to 4 s (bands at 204 k-points) on 4 vCPUs (AMD EPYC), summing to 11 s.", "Together these used 72 vCPU-seconds."]}}